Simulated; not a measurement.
{"formula": "CaY2O4", "space_group": "Cmcm", "property": "spin–orbit splittings at the band edges", "method": {"name": "r²SCAN with spin–orbit coupling", "program": "dft", "known_error": "In our tests on 11 semiconductors with no atom heavier than tellurium, r²SCAN's split-off energies were typically 5% under the measured ones (in Carrier and Wei, arXiv:cond-mat/0403409), while its gaps are usually too narrow, and its spin splittings have had only one test against measurement (Sakano et al., arXiv:1205.3005)."}, "notes": ["The bands, and so the gap, were made self-consistent with spin–orbit coupling, with no atom moved.", "The crystal has an inversion, which with time reversal keeps every level twofold, so no band's spins are split.", "Coordinates of k are in the reciprocal axes of the conventional cell.", "The remaining notes are on the crystal's structure and ground state.", "The gap in r²SCAN is typically 20 to 30% too narrow, by our tests."], "caution": "The crystal's structure or ground state is in some doubt; see the notes after the results.", "structure": {"cell": {"a": 3.299, "b": 10.991, "c": 10.884}, "sites": [["Ca", "4c", 0, 0.1122, 0.25], ["Y", "8f", 0, 0.3677, 0.0745], ["O", "4a", 0, 0, 0], ["O", "4c", 0, 0.4673, 0.25], ["O", "8f", 0, 0.2673, 0.6133]], "relaxed_in": "r²SCAN", "starting_structure": "a calculated one from the Materials Project"}, "values": {"r²SCAN_gap_without_the_coupling_eV": 3.69, "r²SCAN_gap_with_the_coupling_eV": 3.69, "valence_top_at": "Γ", "conduction_bottom_at": "zone-boundary point k = (0, 1, 0)", "valence_spin_splitting_meV": 0, "valence_spin_splitting_coefficient_α_eV_Å": 0, "conduction_spin_splitting_meV": 0, "conduction_spin_splitting_coefficient_α_eV_Å": 0}, "ground_state": {"method": "r²SCAN", "program": "dft", "energy_above_hull_meV_per_atom": 74, "magnetic_order": "none"}, "notes_on_the_results": {"notes": ["Without the coupling, neither edge is a threefold level that lies clear of the other bands, so no split-off energy is given.", "The remaining notes are on the crystal's structure and ground state.", "Another structure of this formula, one from the Materials Project in space group Fd-3m, lies 17 meV per atom below the crystal."]}, "run_times": {"this_property": ["r²SCAN+SOC single point with band energies (14 atoms, 81 k-points, with a search for the band edges over many further k-points): 17 s on 16 vCPUs (AMD EPYC)."]}}